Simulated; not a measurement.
{"material": "amorphous SiO₂/largely crystalline HfO₂ with an oxide layer of 50% Bi and 50% Zr", "family": "dipole layers between amorphous silica and largely crystalline hafnia", "design": {"dopant": "Bi", "codopant": "Zr", "share": 50}, "added_cations_1e14_per_cm2": {"Bi": 3.63, "Zr": 3.63}, "method": "Learned potentials made this structure. NEP89 quenched the two films, and PET-MAD relaxed them, and then, with every mass set to 25 u, melted the middle of the stack at 5000 K, held it at 3200 K for 4.5 ps, cooled it to 1400 K in 9 ps and then to 100 K, and relaxed it. r²SCAN at 500 eV (PAW, Γ point, dipole correction) then relaxed it for up to 12 steps, towards 0.12 eV/Å. Atoms tagged 0 stayed where the potentials put them, and those tagged 2 moved as one body. The undoped stacks' and crystalline oxides' values were calculated beforehand in the DFT code, with the same PAW files. A threshold shift is the vacuum step of a blank, which is the same stack with a layer of HfO₂, less this stack's.", "check_against_measurements": "This method missed its check: for six elements, differences between mean shifts were 0.32 V off, where 0.25 was allowed and predicting no change gives 0.44. That supports a large change's direction, and not its size. The other quantities are unchecked. No measured shift was compared for Bi. No measured shift was compared for Zr.", "limits": "There is no silicon channel, gate metal or fixed charge, and the layer was put at the interface by hand. The potentials have no explicit long-range electrostatics. PET-MAD's energies favour large dipoles more than r²SCAN's do, so it probably exaggerates differences between layers. The slab's free faces can set its gap. The melt's height is fixed by an assumed volume for each oxide, which the added thickness mostly repeats.", "note": "This is one small glass. Its step scatters from glass to glass by 0.6 to 1.2 V, depending on the layer, so only the mean of many is a prediction. A state's shares are as the DFT code divides it among the atoms, and another division would give other shares.", "zero_of_the_shifts": "The blank only adds HfO₂ to HfO₂, which should shift nothing, yet its vacuum step lies 0.26 ± 0.05 V from that of the stack with no layer, for an unknown cause. So the zero of these shifts is unsure by about that much, and those from the blank were mostly more negative than the measured ones.", "threshold_shift_of_all_cells_V": {"mean": -0.333, "standard_error": 0.068, "cells": 127, "mean_from_the_stack_with_no_layer": -0.069}, "r2SCAN": {"vacuum_step_hafnia_less_silica_eV": -1.493, "slab_gap_eV": 3.742, "highest_filled_state_shares": {"O": 0.95, "Si": 0.0, "Hf": 0.05, "Bi": 0.0, "Zr": 0.0}, "lowest_empty_state_shares": {"O": 0.44, "Si": 0.02, "Hf": 0.04, "Bi": 0.48, "Zr": 0.01}, "threshold_shift_V": 0.079, "largest_force_left_eV_per_angstrom": 0.096, "dopants": {"Bi": {"effective_coordination_number": 3.69, "oxygen_bond_angstrom": 2.195, "share_of_its_oxygens_on_Si": 0.36, "share_of_its_oxygens_on_Hf": 0.79}, "Zr": {"effective_coordination_number": 5.2, "oxygen_bond_angstrom": 2.072, "share_of_its_oxygens_on_Si": 0.58, "share_of_its_oxygens_on_Hf": 0.37}}, "Si_O_Si_bridges": 41, "oxygens_on_one_Si": 15, "O_O_bonds": 0}, "structure_from_the_learned_potentials": {"cell_angstrom": [10.5, 10.5, 29.0], "elements": "O O O O O Si Si O Si Si Si O Si Si O O O Si O Si Si O O Si Si Si O O O O O Si O O O O O O O O Si O O O Si O O O O O O O O Si O O O Si Si O Si Si Si O Si O Si O O O O O Hf O O O Hf O Hf O O O O O O O Hf O O O Hf Hf O O O O Hf O O O O O O Hf Hf O Hf O Hf O O Hf O O Hf Hf O O Hf O Hf O Hf O Hf O Hf O O Hf O Hf O O Hf O O O O O O O Hf Hf Bi O Bi O Zr Bi O O O Bi O O O O O Zr O Zr O Zr O O", "tags": "1010110000001111001011010011000100110011101000010101110010110100101101102112222212121122122122212121111111122221112221122112111222121212212112111111111111111111111111", "positions_angstrom": [[9.801, 7.327, 10.408], [6.463, 9.793, 5.09], [8.272, 5.9, 12.1], [7.145, 3.904, 5.471], [5.495, 5.791, 12.41], [9.324, 0.762, 8.845], [5.062, 9.721, 5.928], [4.737, 3.018, 6.014], [2.286, 0.317, 6.008], [1.471, 7.931, 7.277], [6.609, 5.971, 8.363], [3.157, 4.156, 7.744], [1.911, 5.424, 11.63], [9.524, 5.851, 10.99], [1.24, 8.19, 8.897], [2.744, 4.286, 12.356], [5.326, 6.929, 7.988], [5.747, 4.28, 6.206], [2.26, 6.818, 12.312], [3.699, 2.698, 7.204], [0.239, 8.663, 10.1], [4.815, 2.234, 11.123], [3.79, 0.089, 5.372], [5.155, 1.463, 12.6], [8.681, 3.822, 6.039], [6.807, 9.943, 8.357], [9.832, 9.916, 9.57], [2.014, 7.671, 16.987], [4.597, 8.189, 5.818], [6.177, 4.528, 7.756], [0.676, 4.201, 8.383], [3.894, 1.774, 9.894], [8.748, 3.639, 7.658], [8.982, 10.395, 5.151], [0.276, 5.299, 11.864], [6.738, 6.114, 9.993], [1.889, 9.407, 6.719], [8.011, 6.479, 7.642], [9.774, 2.157, 9.567], [7.689, 0.728, 8.831], [2.163, 4.078, 9.032], [4.516, 2.015, 8.423], [7.437, 9.993, 15.668], [9.978, 0.842, 7.367], [9.97, 1.032, 5.751], [5.452, 10.163, 7.467], [8.366, 7.775, 5.328], [6.068, 0.812, 14.015], [2.732, 6.909, 7.024], [2.488, 2.661, 9.816], [0.962, 0.732, 5.143], [0.169, 5.792, 16.697], [3.844, 0.142, 10.044], [1.182, 6.505, 17.749], [9.45, 2.54, 5.392], [2.49, 1.681, 6.881], [6.889, 8.024, 12.034], [7.912, 9.303, 5.669], [5.004, 9.692, 10.698], [6.174, 9.225, 9.659], [9.066, 6.73, 6.383], [6.688, 6.483, 11.599], [4.341, 6.862, 6.679], [4.889, 5.607, 5.774], [2.665, 1.638, 14.279], [9.337, 5.275, 5.701], [9.742, 3.642, 8.903], [4.252, 8.54, 11.499], [0.046, 7.358, 6.713], [2.252, 5.34, 10.04], [9.136, 4.714, 9.94], [7.828, 9.237, 7.303], [9.667, 9.387, 22.37], [4.337, 6.028, 20.231], [5.644, 0.857, 18.681], [0.279, 0.637, 22.091], [6.998, 7.636, 23.461], [5.847, 2.387, 23.9], [4.407, 2.385, 22.381], [3.039, 9.378, 23.843], [10.472, 9.529, 15.427], [0.594, 5.887, 23.906], [5.918, 4.837, 15.184], [5.847, 5.89, 23.9], [10.284, 2.251, 16.621], [7.492, 7.39, 14.709], [6.999, 4.137, 23.466], [3.037, 5.881, 23.854], [4.325, 9.304, 20.254], [0.28, 4.135, 22.094], [9.664, 2.387, 22.373], [9.618, 4.074, 16.759], [3.002, 0.635, 21.895], [5.527, 4.135, 22.084], [3.038, 2.377, 23.859], [7.808, 3.956, 17.799], [9.665, 5.887, 22.369], [1.848, 1.494, 19.316], [0.595, 2.384, 23.91], [9.464, 2.185, 20.275], [2.918, 0.705, 15.61], [3.124, 3.133, 14.67], [10.284, 3.805, 18.659], [8.612, 7.591, 19.606], [1.888, 9.57, 16.351], [4.558, 4.215, 18.132], [9.016, 9.74, 16.822], [5.528, 7.633, 22.075], [4.41, 5.883, 22.38], [3.004, 7.623, 21.895], [8.286, 2.39, 23.838], [5.668, 6.847, 15.549], [8.594, 0.698, 18.239], [7.017, 2.624, 19.951], [1.747, 7.632, 23.48], [1.745, 4.132, 23.486], [8.255, 4.137, 21.881], [6.983, 9.082, 19.74], [5.446, 7.633, 19.384], [8.254, 0.641, 21.881], [6.996, 0.637, 23.464], [8.89, 4.69, 14.939], [3.708, 0.607, 19.535], [8.286, 9.387, 23.831], [3.352, 4.428, 19.647], [4.227, 2.54, 20.162], [7.505, 0.562, 19.884], [3.002, 4.124, 21.902], [0.596, 9.384, 23.907], [4.412, 9.383, 22.372], [5.341, 7.51, 17.392], [1.747, 0.633, 23.482], [9.63, 9.396, 20.248], [0.283, 7.637, 22.086], [8.585, 4.037, 19.784], [5.847, 9.387, 23.894], [8.287, 5.891, 23.833], [8.612, 8.071, 17.647], [8.257, 7.635, 21.879], [2.036, 5.412, 18.571], [9.398, 5.814, 20.297], [5.525, 0.637, 22.079], [0.059, 1.715, 18.572], [5.961, 2.913, 18.262], [5.355, 0.113, 16.103], [2.125, 9.025, 14.231], [7.044, 3.046, 14.734], [5.586, 3.016, 13.202], [3.523, 7.979, 13.257], [1.211, 9.089, 19.675], [6.002, 2.18, 16.388], [5.848, 0.067, 11.851], [8.939, 9.853, 13.188], [9.302, 6.538, 14.192], [0.334, 7.373, 18.896], [3.657, 1.045, 13.113], [1.16, 1.287, 13.722], [3.155, 10.037, 17.926], [3.898, 6.384, 14.607], [4.207, 4.548, 13.666], [0.472, 10.135, 17.855], [0.427, 9.988, 13.342], [5.201, 8.623, 14.49], [7.036, 9.412, 13.496], [0.831, 9.193, 11.519], [6.987, 6.415, 19.505]]}, "structure_after_r2SCAN": {"cell_angstrom": [10.5, 10.5, 29.0], "elements": "O O O O O Si Si O Si Si Si O Si Si O O O Si O Si Si O O Si Si Si O O O O O Si O O O O O O O O Si O O O Si O O O O O O O O Si O O O Si Si O Si Si Si O Si O Si O O O O O Hf O O O Hf O Hf O O O O O O O Hf O O O Hf Hf O O O O Hf O O O O O O Hf Hf O Hf O Hf O O Hf O O Hf Hf O O Hf O Hf O Hf O Hf O Hf O O Hf O Hf O O Hf O O O O O O O Hf Hf Bi O Bi O Zr Bi O O O Bi O O O O O Zr O Zr O Zr O O", "tags": "1010110000001111001011010011000100110011101000010101110010110100101101102112222212121122122122212121111111122221112221122112111222121212212112111111111111111111111111", "positions_angstrom": [[9.86, 7.322, 10.415], [6.463, 9.793, 5.09], [8.346, 5.897, 12.077], [7.145, 3.904, 5.471], [5.574, 5.908, 12.404], [9.322, 0.753, 8.842], [5.062, 9.721, 5.928], [4.737, 3.018, 6.014], [2.286, 0.317, 6.008], [1.471, 7.931, 7.277], [6.609, 5.971, 8.363], [3.157, 4.156, 7.744], [1.995, 5.448, 11.633], [9.596, 5.838, 10.978], [1.261, 8.188, 8.884], [2.866, 4.34, 12.366], [5.326, 6.929, 7.988], [5.747, 4.28, 6.206], [2.322, 6.855, 12.3], [3.699, 2.698, 7.204], [0.266, 8.667, 10.074], [4.931, 2.28, 11.063], [3.79, 0.089, 5.372], [5.326, 1.504, 12.526], [8.681, 3.822, 6.039], [6.807, 9.943, 8.357], [9.823, 9.896, 9.554], [2.345, 7.656, 16.762], [4.597, 8.189, 5.818], [6.177, 4.528, 7.756], [0.676, 4.201, 8.383], [3.932, 1.802, 9.906], [8.748, 3.639, 7.658], [8.982, 10.395, 5.151], [0.351, 5.297, 11.863], [6.778, 6.114, 9.981], [1.889, 9.407, 6.719], [8.011, 6.479, 7.642], [9.781, 2.144, 9.57], [7.686, 0.731, 8.833], [2.169, 4.083, 9.033], [4.516, 2.015, 8.423], [7.646, 9.996, 15.588], [9.978, 0.842, 7.367], [9.97, 1.032, 5.751], [5.452, 10.163, 7.467], [8.366, 7.775, 5.328], [6.265, 0.843, 13.933], [2.732, 6.909, 7.024], [2.519, 2.681, 9.841], [0.962, 0.732, 5.143], [0.476, 5.786, 16.494], [3.886, 0.173, 10.086], [1.514, 6.496, 17.533], [9.45, 2.54, 5.392], [2.49, 1.681, 6.881], [7.047, 8.067, 11.955], [7.912, 9.303, 5.669], [5.07, 9.718, 10.686], [6.193, 9.198, 9.634], [9.066, 6.73, 6.383], [6.795, 6.526, 11.569], [4.341, 6.862, 6.679], [4.889, 5.607, 5.774], [2.862, 1.662, 14.229], [9.337, 5.275, 5.701], [9.748, 3.628, 8.897], [4.361, 8.541, 11.473], [0.046, 7.358, 6.713], [2.28, 5.346, 10.033], [9.177, 4.701, 9.949], [7.828, 9.237, 7.303], [10.06, 9.385, 22.188], [4.686, 6.022, 20.063], [5.973, 0.815, 18.543], [0.673, 0.636, 21.908], [7.392, 7.635, 23.278], [6.24, 2.385, 23.718], [4.801, 2.384, 22.198], [3.432, 9.377, 23.66], [10.715, 9.508, 15.291], [0.988, 5.886, 23.724], [6.151, 4.83, 15.075], [6.241, 5.889, 23.718], [10.607, 2.241, 16.439], [7.689, 7.401, 14.621], [7.393, 4.136, 23.284], [3.431, 5.88, 23.672], [4.693, 9.296, 20.086], [0.674, 4.134, 21.911], [10.058, 2.386, 22.19], [9.926, 4.055, 16.585], [3.395, 0.634, 21.713], [5.921, 4.134, 21.902], [3.432, 2.376, 23.677], [8.115, 3.927, 17.642], [10.059, 5.886, 22.186], [2.2, 1.527, 19.126], [0.989, 2.383, 23.728], [9.851, 2.203, 20.107], [3.164, 0.72, 15.54], [3.325, 3.147, 14.653], [10.606, 3.818, 18.467], [8.98, 7.578, 19.445], [2.146, 9.565, 16.201], [4.935, 4.287, 17.979], [9.276, 9.753, 16.678], [5.922, 7.632, 21.892], [4.804, 5.882, 22.197], [3.398, 7.622, 21.712], [8.68, 2.389, 23.656], [5.882, 6.829, 15.46], [8.919, 0.705, 18.096], [7.381, 2.601, 19.819], [2.141, 7.631, 23.297], [2.139, 4.13, 23.304], [8.648, 4.135, 21.699], [7.348, 9.065, 19.612], [5.818, 7.617, 19.27], [8.648, 0.64, 21.698], [7.389, 0.636, 23.281], [9.102, 4.686, 14.81], [4.038, 0.594, 19.388], [8.68, 9.386, 23.648], [3.686, 4.444, 19.452], [4.612, 2.553, 19.935], [7.846, 0.545, 19.742], [3.396, 4.123, 21.72], [0.99, 9.383, 23.725], [4.805, 9.382, 22.19], [5.654, 7.532, 17.294], [2.141, 0.632, 23.299], [9.995, 9.395, 20.069], [0.676, 7.636, 21.903], [8.928, 4.046, 19.606], [6.241, 9.385, 23.711], [8.68, 5.889, 23.65], [8.942, 8.073, 17.49], [8.65, 7.633, 21.696], [2.383, 5.407, 18.343], [9.787, 5.807, 20.114], [5.919, 0.636, 21.896], [0.401, 1.727, 18.396], [6.262, 2.907, 18.173], [5.573, 0.112, 16.035], [2.351, 9.086, 14.096], [7.265, 3.04, 14.635], [5.796, 3.048, 13.102], [3.703, 7.92, 13.216], [1.572, 9.083, 19.479], [6.217, 2.183, 16.295], [5.978, 0.101, 11.773], [9.119, 9.85, 13.134], [9.501, 6.553, 14.11], [0.688, 7.372, 18.69], [3.835, 1.1, 13.048], [1.353, 1.335, 13.681], [3.422, 9.996, 17.81], [4.072, 6.352, 14.595], [4.386, 4.54, 13.638], [0.767, 10.139, 17.692], [0.617, 10.038, 13.249], [5.394, 8.607, 14.419], [7.215, 9.436, 13.419], [0.931, 9.217, 11.439], [7.361, 6.391, 19.351]]}, "run_times": ["melt and quench of 2 cells with the learned potential PET-MAD, 64 runs (166 atoms): 2,964 to 5,564 s each on 4 vCPUs (AMD EPYC).", "r²SCAN relaxation, 128 runs (166 atoms): 110 to 725 s each on 16 vCPUs (AMD EPYC, Intel Xeon).", "HSE06 single point, 4 runs (166 atoms): 494 to 808 s each on 16 vCPUs (AMD EPYC, Intel Xeon)."]}